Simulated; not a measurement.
{"formula": "Bi4Si3O12", "space_group": "I-43d", "property": "the elastic constants, and the bulk, shear and Young's moduli, in HSE06", "method": {"name": "small strains in HSE06, starting from the crystal as relaxed in HSE06", "program": "dft", "run_in": "HSE06", "as_run": ["The DFT code strained the relaxed crystal in HSE06. Its stresses are corrected for a coarse k-mesh by runs of r²SCAN."], "in_general": "The crystal is relaxed in HSE06, with D3 dispersion if its ground state is in HSE06+D3 or has layers, chains or molecules, and strained slightly along each independent direction, in its magnetic order. Each cell's atoms are relaxed on a coarse k-mesh, and r²SCAN's change of stress on a fine one corrects for that, except in magnetic, correlated or nearly gapless insulators. The moduli are Hill's means at 0 K. The DFT code relaxes the crystal and each strained cell's atoms, and gives the stresses. Our own scripts combine them and fit the constants."}, "notes": ["The DFT code strained the relaxed crystal in HSE06. Its stresses are corrected for a coarse k-mesh by runs of r²SCAN."], "values": {"bulk_modulus_in_HSE06_in_GPa": 56, "shear_modulus_in_HSE06_in_GPa": 54, "Young's_modulus_in_HSE06_in_GPa": 122}, "structure": {"cell": {"a": 10.359}, "sites": [["Bi", "16c", 0.0871, 0.0871, 0.0871], ["Si", "12a", 0.375, 0, 0.25], ["O", "48e", 0.0384, 0.1169, 0.6899]], "relaxed_in": "HSE06", "starting_structure": "a measured one from the Crystallography Open Database"}, "notes_on_the_results": {"notes": ["Elastic constants in GPa (atoms relaxed under strains of about 1%): C₁₁ = 129, C₁₂ = 19.1, C₄₄ = 52.6.", "A polycrystal, by Hill's mean: bulk modulus 55.8 GPa, shear modulus 53.6 GPa, Young's modulus 122 GPa, Poisson's ratio 0.14.", "Held at the hybrid's lattice and not its own, and with its atoms relaxed, r²SCAN gives a bulk modulus of 58.8 GPa and a shear modulus of 53.9 GPa."]}, "run_times": {"this_calculation": ["r²SCAN relaxation in a fixed cell for the elastic constants, 3 runs (38 atoms, 32 k-points): from 65 s to 3.1 min (both of those: 6 steps) on 16 vCPUs, summing to 5.3 min.", "HSE06 relaxation in a fixed cell for the elastic constants, 2 runs (38 atoms, 2×2×2 k-mesh, 5 steps): 4.0 to 7.0 min each on 16 vCPUs.", "r²SCAN single point for the elastic constants, 4 runs (38 atoms): from 10 s (2×2×2 k-mesh) to 27 s (32 k-points) on 4 vCPUs (AMD EPYC), summing to 75 s.", "Together these used 4.4 vCPU-hours."]}}